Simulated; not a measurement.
{"material": "amorphous SiO₂/largely crystalline HfO₂ with an oxide layer of 75% La and 25% Tc", "family": "dipole layers between amorphous silica and largely crystalline hafnia", "design": {"dopant": "La", "codopant": "Tc", "share": 25}, "added_cations_1e14_per_cm2": {"La": 5.44, "Tc": 1.81}, "method": "Learned potentials made this structure. NEP89 quenched the two films, and PET-MAD relaxed them, and then, with every mass set to 25 u, melted the middle of the stack at 5000 K, held it at 3200 K for 4.5 ps, cooled it to 1400 K in 9 ps and then to 100 K, and relaxed it. r²SCAN at 500 eV (PAW, Γ point, dipole correction) then relaxed it for up to 12 steps, towards 0.12 eV/Å. Atoms tagged 0 stayed where the potentials put them, and those tagged 2 moved as one body. The undoped stacks' and crystalline oxides' values were calculated beforehand in the DFT code, with the same PAW files. A threshold shift is the vacuum step of a blank, which is the same stack with a layer of HfO₂, less this stack's. In trials with Tc alone, no chain of bonds joined the silica to the hafnia in 8 of 11 cells. The shift of such a cell is that of two separate faces with the oxide between them, and not of a bonded gate stack.", "check_against_measurements": "This method missed its check: for six elements, differences between mean shifts were 0.32 V off, where 0.25 was allowed and predicting no change gives 0.44. That supports a large change's direction, and not its size. The other quantities are unchecked. No measured shift was compared for Tc.", "limits": "There is no silicon channel, gate metal or fixed charge, and the layer was put at the interface by hand. The potentials have no explicit long-range electrostatics. PET-MAD's energies favour large dipoles more than r²SCAN's do, so it probably exaggerates differences between layers. The slab's free faces can set its gap. The melt's height is fixed by an assumed volume for each oxide, which the added thickness mostly repeats.", "note": "This is one small glass. Its step scatters from glass to glass by 0.6 to 1.2 V, depending on the layer, so only the mean of many is a prediction. A state's shares are as the DFT code divides it among the atoms, and another division would give other shares.", "zero_of_the_shifts": "The blank only adds HfO₂ to HfO₂, which should shift nothing, yet its vacuum step lies 0.26 ± 0.05 V from that of the stack with no layer, for an unknown cause. So the zero of these shifts is unsure by about that much, and those from the blank were mostly more negative than the measured ones.", "threshold_shift_of_all_cells_V": {"mean": -0.511, "standard_error": 0.071, "cells": 113, "mean_from_the_stack_with_no_layer": -0.247}, "r2SCAN": {"vacuum_step_hafnia_less_silica_eV": -1.038, "slab_gap_eV": 1.24, "highest_filled_state_shares": {"Si": 0.01, "O": 0.93, "Hf": 0.05, "La": 0.01, "Tc": 0.0}, "lowest_empty_state_shares": {"Si": 0.0, "O": 0.47, "Hf": 0.01, "La": 0.02, "Tc": 0.5}, "threshold_shift_V": 0.417, "largest_force_left_eV_per_angstrom": 1.531, "dopants": {"La": {"effective_coordination_number": 5.76, "oxygen_bond_angstrom": 2.438, "share_of_its_oxygens_on_Si": 0.54, "share_of_its_oxygens_on_Hf": 0.42}, "Tc": {"effective_coordination_number": 3.95, "oxygen_bond_angstrom": 1.728, "share_of_its_oxygens_on_Si": 0.0, "share_of_its_oxygens_on_Hf": 0.38}}, "Si_O_Si_bridges": 42, "oxygens_on_one_Si": 13, "O_O_bonds": 0}, "structure_from_the_learned_potentials": {"cell_angstrom": [10.5, 10.5, 31.0], "elements": "Si O O Si Si O O O O Si O O O Si O Si O Si O O O O Si O Si Si Si Si O O Si O O O Si Si Si Si O O O O Si O O O Si O O O O O O O O Si O O O O O O O O O Si O Si O Si O Si O O O Hf O O Hf O Hf Hf Hf O O Hf Hf O Hf O O O Hf O Hf O O O O O Hf Hf O O Hf O Hf O O O O O O Hf Hf O O Hf O O O O O Hf O Hf O O O Hf O Hf O O O Hf Hf O O Hf O O O O La O O O O La O Tc La La Tc La O O O O O O O La O O O O", "tags": "011110101110101011011100011100110011010010000101001111111101111000100001212211212121211222211211112122212211112111122122121122222212211212112121111111111111111111111111", "positions_angstrom": [[6.169, 8.598, 8.835], [7.055, 9.758, 11.575], [10.11, 3.109, 10.167], [8.669, 10.044, 11.278], [2.607, 1.09, 17.232], [3.147, 6.063, 7.076], [0.564, 5.518, 11.103], [7.966, 6.501, 6.333], [5.462, 8.119, 10.209], [7.86, 5.787, 12.273], [2.219, 9.672, 13.557], [3.481, 0.656, 8.496], [1.282, 8.653, 17.221], [1.668, 5.991, 7.766], [4.352, 9.335, 12.205], [1.436, 3.488, 6.467], [10.056, 9.882, 15.347], [2.947, 8.571, 12.684], [7.749, 8.847, 9.027], [3.395, 7.336, 13.631], [5.005, 1.203, 10.502], [1.974, 7.962, 11.496], [9.06, 3.06, 6.813], [9.16, 4.525, 7.457], [2.323, 1.757, 8.684], [10.234, 4.155, 11.404], [5.406, 3.91, 13.154], [1.88, 6.452, 10.847], [2.502, 4.258, 5.454], [5.231, 5.897, 5.676], [8.609, 7.677, 9.836], [9.327, 7.487, 16.401], [0.892, 1.212, 9.205], [1.892, 6.64, 9.246], [5.781, 8.677, 11.703], [1.147, 3.861, 14.201], [6.396, 6.218, 6.82], [4.644, 2.852, 18.079], [6.425, 4.864, 7.757], [9.197, 1.808, 7.846], [6.562, 4.946, 12.729], [5.918, 7.503, 7.676], [6.14, 3.351, 7.18], [2.119, 2.193, 7.131], [5.834, 2.175, 8.25], [2.937, 2.76, 9.831], [3.899, 4.96, 6.104], [1.804, 5.28, 13.84], [10.445, 3.09, 5.872], [4.702, 3.563, 6.431], [2.994, 0.396, 18.678], [9.25, 10.338, 12.744], [8.737, 4.53, 11.738], [0.315, 3.423, 12.777], [3.111, 5.694, 11.6], [3.844, 2.21, 11.111], [4.687, 3.399, 11.787], [8.936, 0.758, 10.239], [7.493, 2.953, 6.298], [4.334, 4.879, 13.907], [6.248, 7.713, 12.873], [9.487, 8.698, 10.753], [6.113, 8.726, 17.433], [9.209, 6.753, 8.664], [0.376, 6.528, 6.846], [5.028, 0.92, 8.914], [7.82, 6.746, 10.913], [9.854, 1.72, 9.329], [5.696, 10.062, 8.414], [9.309, 6.097, 7.216], [1.32, 4.409, 7.827], [3.212, 5.785, 13.246], [7.35, 10.165, 23.728], [6.506, 6.379, 18.85], [2.096, 2.429, 25.494], [5.6, 3.801, 24.018], [5.792, 2.717, 14.143], [0.382, 5.892, 19.935], [3.852, 6.384, 25.121], [1.887, 4.539, 18.092], [2.1, 3.799, 24.021], [1.952, 9.863, 20.137], [9.099, 9.051, 24.021], [2.311, 0.935, 21.434], [5.602, 5.239, 25.545], [7.411, 2.15, 21.322], [0.304, 7.316, 21.42], [7.348, 7.639, 23.537], [0.352, 6.386, 25.121], [0.347, 7.638, 23.537], [9.099, 7.68, 25.494], [5.54, 8.761, 21.892], [0.455, 3.458, 17.453], [5.601, 10.489, 25.544], [2.05, 4.81, 20.08], [3.135, 0.21, 16.006], [1.034, 1.537, 17.229], [9.221, 3.502, 21.796], [2.097, 7.679, 25.496], [7.473, 8.785, 19.898], [2.099, 9.05, 24.022], [7.351, 6.386, 25.12], [3.844, 7.638, 23.538], [0.317, 0.637, 19.945], [0.35, 1.136, 25.119], [0.35, 10.164, 23.731], [0.369, 2.06, 21.397], [5.746, 6.27, 21.395], [0.294, 8.638, 19.911], [5.585, 1.536, 18.033], [0.346, 2.388, 23.535], [2.121, 3.495, 21.752], [3.419, 2.534, 17.099], [9.223, 4.662, 19.985], [7.272, 7.591, 21.464], [9.1, 10.489, 25.544], [3.843, 2.388, 23.535], [5.545, 4.742, 20.04], [0.351, 4.915, 23.732], [2.1, 10.488, 25.545], [0.3, 3.284, 19.741], [5.597, 2.431, 25.49], [2.082, 6.27, 21.666], [3.845, 7.341, 21.411], [2.102, 5.238, 25.546], [3.85, 1.137, 25.119], [9.097, 2.431, 25.49], [3.85, 4.914, 23.731], [5.597, 7.68, 25.493], [9.1, 3.802, 24.019], [8.811, 6.272, 21.19], [7.35, 1.137, 25.117], [3.849, 10.164, 23.731], [9.084, 0.979, 21.759], [6.559, 10.302, 15.049], [5.599, 9.052, 24.02], [3.897, 2.176, 21.515], [7.345, 2.39, 23.534], [5.497, 3.607, 21.848], [9.11, 10.038, 20.255], [9.101, 5.239, 25.544], [9.118, 8.762, 21.925], [7.351, 4.916, 23.729], [5.458, 4.226, 17.95], [7.865, 8.693, 14.123], [5.567, 1.1, 21.308], [2.95, 1.428, 12.175], [0.204, 4.194, 15.491], [4.149, 6.847, 17.275], [8.374, 4.732, 15.644], [3.799, 5.792, 19.933], [5.798, 7.031, 17.372], [7.523, 0.976, 16.875], [4.418, 0.769, 14.283], [10.188, 8.931, 16.79], [0.877, 0.886, 13.248], [1.962, 2.526, 14.491], [8.556, 6.399, 13.604], [9.291, 4.595, 17.937], [3.641, 8.63, 19.901], [2.019, 8.772, 21.906], [6.571, 6.477, 15.926], [7.364, 3.736, 20.005], [5.494, 10.065, 19.552], [9.229, 9.822, 17.966], [7.712, 0.937, 19.648], [8.626, 2.626, 16.157], [4.046, 3.106, 19.667]]}, "structure_after_r2SCAN": {"cell_angstrom": [10.5, 10.5, 31.0], "elements": "Si O O Si Si O O O O Si O O O Si O Si O Si O O O O Si O Si Si Si Si O O Si O O O Si Si Si Si O O O O Si O O O Si O O O O O O O O Si O O O O O O O O O Si O Si O Si O Si O O O Hf O O Hf O Hf Hf Hf O O Hf Hf O Hf O O O Hf O Hf O O O O O Hf Hf O O Hf O Hf O O O O O O Hf Hf O O Hf O O O O O Hf O Hf O O O Hf O Hf O O O Hf Hf O O Hf O O O O La O O O O La O Tc La La Tc La O O O O O O O La O O O O", "tags": "011110101110101011011100011100110011010010000101001111111101111000100001212211212121211222211211112122212211112111122122121122222212211212112121111111111111111111111111", "positions_angstrom": [[6.169, 8.598, 8.835], [7.175, 9.642, 11.667], [9.952, 3.169, 10.098], [8.784, 10.019, 11.289], [2.166, 1.292, 16.937], [3.147, 6.063, 7.076], [0.269, 5.682, 11.0], [7.966, 6.501, 6.333], [5.442, 8.124, 10.189], [7.57, 5.99, 12.28], [2.355, 9.614, 13.415], [3.481, 0.656, 8.496], [1.277, 9.101, 17.404], [1.668, 5.991, 7.766], [4.55, 9.177, 12.336], [1.436, 3.488, 6.467], [10.056, 9.73, 15.298], [3.051, 8.429, 12.639], [7.749, 8.847, 9.027], [3.473, 7.121, 13.507], [4.933, 1.094, 10.527], [2.049, 7.882, 11.456], [9.06, 3.06, 6.813], [9.16, 4.525, 7.457], [2.323, 1.757, 8.684], [9.892, 4.306, 11.278], [5.329, 3.802, 13.173], [1.737, 6.39, 10.819], [2.502, 4.258, 5.454], [5.231, 5.897, 5.676], [8.622, 7.692, 9.807], [9.58, 7.452, 16.601], [0.892, 1.212, 9.205], [1.892, 6.64, 9.246], [5.926, 8.528, 11.684], [0.48, 4.227, 14.106], [6.396, 6.218, 6.82], [4.356, 2.896, 17.534], [6.425, 4.864, 7.757], [9.197, 1.808, 7.846], [6.474, 4.964, 13.084], [5.918, 7.503, 7.676], [6.14, 3.351, 7.18], [2.119, 2.193, 7.131], [5.834, 2.175, 8.25], [2.926, 2.691, 9.915], [3.899, 4.96, 6.104], [1.553, 5.42, 13.807], [10.445, 3.09, 5.872], [4.702, 3.563, 6.431], [2.749, 0.557, 18.31], [9.414, 10.329, 12.728], [8.367, 4.649, 11.59], [0.013, 3.617, 12.638], [2.844, 5.457, 11.568], [3.904, 2.231, 11.181], [4.957, 3.401, 11.632], [8.957, 0.728, 10.237], [7.493, 2.953, 6.298], [4.011, 4.533, 13.827], [6.469, 7.352, 12.656], [9.555, 8.672, 10.717], [5.062, 8.922, 16.905], [9.209, 6.753, 8.664], [0.376, 6.528, 6.846], [5.028, 0.92, 8.914], [7.747, 6.811, 10.806], [9.854, 1.72, 9.329], [5.696, 10.062, 8.414], [9.309, 6.097, 7.216], [1.32, 4.409, 7.827], [3.013, 5.608, 13.192], [6.826, 10.254, 23.237], [5.789, 6.592, 18.341], [1.572, 2.518, 25.002], [5.076, 3.89, 23.527], [5.814, 2.665, 14.218], [-0.158, 5.982, 19.436], [3.328, 6.473, 24.63], [1.324, 4.633, 17.575], [1.576, 3.888, 23.529], [1.482, 9.916, 19.616], [8.575, 9.14, 23.53], [1.869, 0.994, 20.92], [5.079, 5.328, 25.053], [6.9, 2.25, 20.888], [-0.222, 7.386, 20.932], [6.824, 7.728, 23.045], [-0.172, 6.475, 24.63], [-0.177, 7.727, 23.045], [8.576, 7.769, 25.003], [5.029, 8.838, 21.398], [-0.121, 3.488, 16.878], [5.078, 10.578, 25.052], [1.486, 4.89, 19.508], [2.442, 0.507, 15.528], [0.585, 1.559, 17.157], [8.723, 3.581, 21.34], [1.573, 7.768, 25.005], [6.974, 8.866, 19.397], [1.575, 9.139, 23.531], [6.828, 6.475, 24.629], [3.321, 7.727, 23.046], [-0.171, 0.669, 19.556], [-0.174, 1.225, 24.627], [-0.174, 10.252, 23.239], [-0.118, 2.146, 20.913], [5.24, 6.343, 20.89], [-0.272, 8.677, 19.374], [5.197, 1.52, 17.326], [-0.178, 2.476, 23.043], [1.616, 3.563, 21.208], [3.028, 2.68, 16.689], [8.715, 4.725, 19.522], [6.757, 7.675, 20.983], [8.576, 10.578, 25.053], [3.319, 2.476, 23.044], [5.058, 4.818, 19.524], [-0.172, 5.004, 23.24], [1.577, 10.577, 25.054], [-0.24, 3.345, 19.239], [5.073, 2.52, 24.998], [1.557, 6.362, 21.155], [3.341, 7.369, 20.923], [1.579, 5.327, 25.054], [3.326, 1.226, 24.628], [8.573, 2.52, 24.999], [3.326, 5.003, 23.239], [5.074, 7.769, 25.001], [8.576, 3.89, 23.527], [8.284, 6.36, 20.708], [6.827, 1.226, 24.626], [3.325, 10.252, 23.24], [8.565, 1.078, 21.314], [6.57, 10.085, 14.893], [5.075, 9.14, 23.528], [3.4, 2.275, 21.008], [6.822, 2.479, 23.042], [4.961, 3.722, 21.379], [8.586, 10.136, 19.844], [8.577, 5.328, 25.053], [8.598, 8.839, 21.451], [6.827, 5.005, 23.237], [5.243, 4.224, 17.403], [8.076, 8.594, 14.07], [5.08, 1.189, 20.892], [3.132, 1.672, 12.483], [-0.57, 4.851, 15.171], [3.786, 6.549, 16.311], [7.645, 4.644, 15.354], [3.285, 5.811, 19.427], [5.245, 7.214, 16.799], [7.331, 1.079, 16.598], [4.483, 0.528, 14.292], [10.14, 9.031, 16.89], [0.926, 0.927, 13.649], [0.968, 2.886, 14.922], [8.561, 6.415, 13.535], [8.661, 4.601, 17.522], [3.147, 8.658, 19.432], [1.449, 8.87, 21.384], [6.528, 6.973, 15.61], [6.856, 3.829, 19.59], [4.986, 10.148, 19.139], [8.822, 9.963, 17.638], [7.202, 1.042, 19.19], [8.686, 2.56, 15.826], [3.795, 3.113, 19.128]]}, "run_times": ["melt and quench of 2 cells with the learned potential PET-MAD, 64 runs (168 atoms): 2,134 to 11,784 s each on 4 vCPUs (AMD EPYC, Intel Xeon).", "r²SCAN relaxation, 128 runs (168 atoms): 155 to 1,141 s each on 16 vCPUs (AMD EPYC, Intel Xeon).", "HSE06 single point, 4 runs (168 atoms): 984 to 2,833 s each on 16 vCPUs (AMD EPYC, Intel Xeon)."]}